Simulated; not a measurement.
{"material": "amorphous SiO₂/largely crystalline HfO₂ with an oxide layer of In", "family": "dipole layers between amorphous silica and largely crystalline hafnia", "design": {"dopant": "In", "codopant": null, "share": 50}, "added_cations_1e14_per_cm2": {"In": 7.26}, "method": "Learned potentials made this structure. NEP89 quenched the two films, and PET-MAD relaxed them, and then, with every mass set to 25 u, melted the middle of the stack at 5000 K, held it at 3200 K for 4.5 ps, cooled it to 1400 K in 9 ps and then to 100 K, and relaxed it. r²SCAN at 500 eV (PAW, Γ point, dipole correction) then relaxed it for up to 12 steps, towards 0.12 eV/Å. Atoms tagged 0 stayed where the potentials put them, and those tagged 2 moved as one body. The undoped stacks' and crystalline oxides' values were calculated beforehand in the DFT code, with the same PAW files. A threshold shift is the vacuum step of a blank, which is the same stack with a layer of HfO₂, less this stack's.", "check_against_measurements": "This method missed its check: for six elements, differences between mean shifts were 0.32 V off, where 0.25 was allowed and predicting no change gives 0.44. That supports a large change's direction, and not its size. The other quantities are unchecked. No measured shift was compared for In.", "limits": "There is no silicon channel, gate metal or fixed charge, and the layer was put at the interface by hand. The potentials have no explicit long-range electrostatics. PET-MAD's energies favour large dipoles more than r²SCAN's do, so it probably exaggerates differences between layers. The slab's free faces can set its gap. The melt's height is fixed by an assumed volume for each oxide, which the added thickness mostly repeats.", "note": "This is one small glass. Its step scatters from glass to glass by 0.6 to 1.2 V, depending on the layer, so only the mean of many is a prediction. A state's shares are as the DFT code divides it among the atoms, and another division would give other shares.", "zero_of_the_shifts": "The blank only adds HfO₂ to HfO₂, which should shift nothing, yet its vacuum step lies 0.26 ± 0.05 V from that of the stack with no layer, for an unknown cause. So the zero of these shifts is unsure by about that much, and those from the blank were mostly more negative than the measured ones. This layer's mean shift is negative from the blank and positive from the stack with no layer, so the calculation doesn't show which way it moves a threshold.", "threshold_shift_of_all_cells_V": {"mean": -0.026, "standard_error": 0.066, "cells": 124, "mean_from_the_stack_with_no_layer": 0.25}, "r2SCAN": {"vacuum_step_hafnia_less_silica_eV": -1.315, "slab_gap_eV": 2.83, "highest_filled_state_shares": {"Si": 0.0, "O": 0.95, "Hf": 0.04, "In": 0.01}, "lowest_empty_state_shares": {"Si": 0.03, "O": 0.56, "Hf": 0.04, "In": 0.38}, "threshold_shift_V": -0.518, "largest_force_left_eV_per_angstrom": 0.112, "dopants": {"In": {"effective_coordination_number": 4.56, "oxygen_bond_angstrom": 2.117, "share_of_its_oxygens_on_Si": 0.48, "share_of_its_oxygens_on_Hf": 0.48}}, "Si_O_Si_bridges": 42, "oxygens_on_one_Si": 12, "O_O_bonds": 0}, "structure_from_the_learned_potentials": {"cell_angstrom": [10.5, 10.5, 29.0], "elements": "Si O O O O Si O Si O O O O O O O O Si O O O O Si Si O Si Si Si Si O O O O O O O O O Si O O O Si Si O O O Si O Si Si Si Si O O Si O O O O O O O Si Si O O Si Si O Si O O Hf O O O Hf O O Hf O Hf Hf Hf O O O Hf Hf Hf O O O O O O O O O O O Hf O Hf Hf O O O Hf Hf O Hf O Hf O O O O O Hf Hf O O O O O Hf O O O O Hf Hf O Hf O O O O O O O Hf Hf In O O O In In O O O O O In O In In In O O In O", "tags": "11111001100110100000000001110111011111111100100110011011011010110000000121211111112121121212121212212222112111111121222221222111221221112222122211111111111111111111", "positions_angstrom": [[2.599, 9.423, 10.748], [6.531, 5.538, 9.282], [10.099, 8.564, 12.455], [2.746, 7.845, 10.364], [3.953, 10.265, 10.396], [8.188, 0.898, 6.775], [1.486, 5.811, 5.126], [7.527, 9.002, 14.416], [2.14, 4.092, 13.605], [5.612, 6.841, 7.122], [10.018, 4.666, 8.385], [9.563, 3.129, 11.534], [2.251, 1.473, 14.036], [2.063, 1.444, 7.746], [8.699, 9.266, 10.407], [3.98, 1.221, 5.797], [5.26, 0.381, 6.368], [0.76, 6.857, 7.441], [5.217, 0.581, 7.969], [10.128, 4.132, 5.879], [8.543, 2.496, 7.102], [6.962, 6.324, 7.921], [1.515, 7.2, 6.035], [6.756, 0.891, 5.963], [4.861, 9.972, 9.077], [2.245, 6.414, 10.92], [0.071, 1.959, 11.123], [1.107, 8.203, 12.934], [9.312, 0.175, 5.801], [6.296, 3.868, 11.358], [8.497, 4.757, 14.103], [3.437, 5.462, 11.46], [3.102, 7.544, 6.249], [2.119, 9.332, 12.315], [6.627, 2.338, 13.521], [8.792, 7.983, 14.704], [6.259, 9.443, 9.69], [2.801, 1.252, 15.557], [1.49, 10.19, 9.877], [0.05, 1.699, 9.493], [8.183, 5.886, 11.386], [5.547, 3.271, 12.703], [1.259, 4.335, 5.839], [4.125, 8.691, 8.384], [1.489, 5.64, 9.75], [7.865, 5.227, 7.056], [2.407, 1.551, 6.116], [1.331, 6.731, 12.231], [2.506, 2.67, 12.962], [0.943, 5.465, 8.262], [9.067, 4.085, 7.134], [7.733, 9.174, 9.104], [4.105, 2.577, 12.482], [0.387, 9.993, 7.665], [9.127, 9.726, 11.897], [9.907, 0.639, 11.894], [1.448, 0.438, 5.42], [7.905, 9.793, 13.0], [3.851, 6.77, 13.774], [7.754, 7.709, 8.354], [1.58, 2.253, 11.662], [8.077, 10.421, 8.12], [6.737, 5.403, 10.879], [4.506, 5.882, 12.605], [0.643, 8.482, 5.482], [5.111, 9.277, 6.044], [0.287, 9.986, 6.042], [4.492, 8.036, 6.927], [2.027, 2.975, 5.382], [0.948, 0.635, 8.666], [1.867, 4.512, 7.342], [2.019, 10.43, 16.177], [8.509, 9.727, 22.336], [0.812, 2.98, 19.604], [4.628, 9.72, 23.822], [1.11, 0.933, 18.314], [10.186, 0.97, 19.739], [7.119, 10.018, 15.602], [9.784, 2.433, 15.097], [2.611, 6.418, 18.283], [6.545, 8.181, 18.172], [5.091, 8.118, 19.776], [0.674, 0.965, 23.432], [2.355, 9.748, 18.459], [7.394, 0.978, 22.052], [8.81, 6.238, 20.206], [1.214, 8.016, 17.912], [5.926, 0.973, 23.446], [7.389, 6.265, 18.336], [3.266, 6.211, 22.341], [3.541, 9.724, 20.21], [1.819, 9.713, 23.86], [6.306, 4.45, 18.342], [4.628, 6.214, 23.823], [3.533, 6.283, 20.137], [1.821, 6.21, 23.86], [3.562, 2.691, 20.238], [7.074, 6.226, 23.874], [1.824, 2.711, 23.859], [3.748, 8.125, 18.23], [4.678, 4.47, 21.858], [0.676, 7.963, 23.437], [4.674, 0.968, 21.86], [0.676, 4.463, 23.436], [2.463, 2.588, 18.473], [3.668, 0.922, 18.294], [4.631, 2.722, 23.815], [0.267, 5.723, 16.018], [7.471, 2.731, 18.478], [10.26, 7.87, 19.626], [0.843, 6.042, 19.436], [5.055, 0.895, 19.777], [6.972, 6.121, 16.369], [10.04, 4.522, 19.793], [9.921, 0.977, 21.849], [6.147, 9.778, 20.107], [9.926, 7.972, 21.853], [4.679, 7.962, 21.864], [9.879, 9.726, 23.807], [5.925, 4.473, 23.448], [8.512, 6.226, 22.341], [6.036, 6.308, 19.898], [7.396, 7.974, 22.056], [7.074, 2.724, 23.868], [7.071, 9.724, 23.865], [8.856, 9.731, 19.872], [4.885, 4.475, 19.76], [9.043, 1.301, 18.11], [2.148, 0.963, 22.044], [9.88, 6.221, 23.814], [8.791, 2.744, 20.21], [8.51, 2.727, 22.337], [3.264, 9.714, 22.343], [0.864, 9.599, 19.906], [7.854, 9.756, 18.043], [6.509, 0.875, 18.051], [9.923, 4.475, 21.852], [2.152, 7.961, 22.051], [7.396, 4.48, 22.057], [2.148, 4.462, 22.046], [6.05, 2.648, 19.97], [9.882, 2.723, 23.809], [5.927, 7.97, 23.45], [3.264, 2.714, 22.338], [1.999, 5.782, 14.733], [9.547, 9.72, 16.752], [6.409, 7.843, 14.07], [5.744, 6.44, 11.711], [9.113, 4.32, 16.005], [0.052, 0.99, 16.369], [5.194, 4.672, 13.522], [7.434, 2.927, 16.427], [4.382, 1.198, 15.54], [9.039, 7.608, 18.039], [3.344, 4.442, 18.35], [5.214, 6.609, 15.479], [8.893, 4.496, 18.112], [10.318, 7.824, 16.201], [8.719, 2.86, 13.322], [6.322, 1.467, 15.601], [2.159, 2.498, 16.45], [1.214, 7.865, 14.507], [8.076, 6.549, 13.297], [3.339, 6.213, 16.337]]}, "structure_after_r2SCAN": {"cell_angstrom": [10.5, 10.5, 29.0], "elements": "Si O O O O Si O Si O O O O O O O O Si O O O O Si Si O Si Si Si Si O O O O O O O O O Si O O O Si Si O O O Si O Si Si Si Si O O Si O O O O O O O Si Si O O Si Si O Si O O Hf O O O Hf O O Hf O Hf Hf Hf O O O Hf Hf Hf O O O O O O O O O O O Hf O Hf Hf O O O Hf Hf O Hf O Hf O O O O O Hf Hf O O O O O Hf O O O O Hf Hf O Hf O O O O O O O Hf Hf In O O O In In O O O O O In O In In In O O In O", "tags": "11111001100110100000000001110111011111111100100110011011011010110000000121211111112121121212121212212222112111111121222221222111221221112222122211111111111111111111", "positions_angstrom": [[2.607, 9.49, 10.738], [6.497, 5.557, 9.267], [10.158, 8.745, 12.404], [2.677, 7.928, 10.3], [3.958, 10.312, 10.376], [8.188, 0.898, 6.775], [1.486, 5.811, 5.126], [7.489, 9.21, 14.296], [2.139, 4.227, 13.363], [5.612, 6.841, 7.122], [10.018, 4.666, 8.385], [9.428, 3.233, 11.311], [2.159, 1.599, 13.796], [2.063, 1.444, 7.746], [8.712, 9.298, 10.377], [3.98, 1.221, 5.797], [5.26, 0.381, 6.368], [0.76, 6.857, 7.441], [5.217, 0.581, 7.969], [10.128, 4.132, 5.879], [8.543, 2.496, 7.102], [6.962, 6.324, 7.921], [1.515, 7.2, 6.035], [6.756, 0.891, 5.963], [4.861, 9.972, 9.077], [2.23, 6.491, 10.872], [-0.021, 2.086, 10.962], [1.131, 8.319, 12.88], [9.312, 0.175, 5.801], [6.327, 3.913, 11.289], [8.383, 4.878, 13.944], [3.485, 5.577, 11.306], [3.102, 7.544, 6.249], [2.202, 9.406, 12.309], [6.543, 2.367, 13.37], [8.686, 8.105, 14.558], [6.255, 9.43, 9.686], [2.788, 1.42, 15.292], [1.473, 10.266, 9.915], [-0.021, 1.718, 9.363], [8.206, 5.993, 11.336], [5.464, 3.291, 12.552], [1.259, 4.335, 5.839], [4.125, 8.691, 8.384], [1.455, 5.672, 9.752], [7.865, 5.227, 7.056], [2.407, 1.551, 6.116], [1.348, 6.822, 12.207], [2.444, 2.79, 12.726], [0.943, 5.465, 8.262], [9.067, 4.085, 7.134], [7.731, 9.174, 9.095], [4.029, 2.632, 12.215], [0.387, 9.993, 7.665], [9.151, 9.854, 11.825], [9.889, 0.781, 11.79], [1.448, 0.438, 5.42], [7.929, 9.986, 12.908], [3.824, 6.86, 13.623], [7.754, 7.709, 8.354], [1.491, 2.434, 11.441], [8.077, 10.421, 8.12], [6.787, 5.442, 10.844], [4.49, 5.906, 12.529], [0.643, 8.482, 5.482], [5.111, 9.277, 6.044], [0.287, 9.986, 6.042], [4.492, 8.036, 6.927], [2.027, 2.975, 5.382], [0.948, 0.635, 8.666], [1.867, 4.512, 7.342], [1.994, 10.63, 15.962], [8.493, 10.017, 22.051], [0.76, 3.277, 19.272], [4.612, 10.01, 23.538], [1.059, 1.226, 18.006], [10.151, 1.25, 19.451], [7.138, 10.233, 15.499], [9.8, 2.592, 14.803], [2.542, 6.693, 18.071], [6.49, 8.451, 17.886], [5.063, 8.405, 19.489], [0.658, 1.256, 23.148], [2.313, 10.019, 18.169], [7.378, 1.268, 21.768], [8.772, 6.52, 19.941], [1.156, 8.282, 17.692], [5.909, 1.263, 23.162], [7.322, 6.513, 18.026], [3.25, 6.501, 22.057], [3.529, 10.008, 19.921], [1.803, 10.003, 23.576], [6.242, 4.691, 18.055], [4.612, 6.505, 23.539], [3.505, 6.578, 19.879], [1.804, 6.501, 23.576], [3.525, 2.958, 19.944], [7.057, 6.517, 23.59], [1.807, 3.002, 23.575], [3.712, 8.401, 17.939], [4.662, 4.761, 21.574], [0.66, 8.254, 23.153], [4.658, 1.258, 21.576], [0.659, 4.754, 23.152], [2.428, 2.867, 18.174], [3.626, 1.198, 18.008], [4.615, 3.013, 23.531], [0.25, 5.841, 15.84], [7.433, 3.007, 18.233], [10.197, 8.175, 19.373], [0.797, 6.326, 19.207], [5.01, 1.173, 19.495], [6.816, 6.406, 16.106], [9.998, 4.816, 19.519], [9.905, 1.268, 21.564], [6.141, 10.068, 19.788], [9.909, 8.262, 21.569], [4.662, 8.253, 21.579], [9.862, 10.017, 23.522], [5.909, 4.763, 23.164], [8.495, 6.517, 22.057], [5.987, 6.576, 19.59], [7.38, 8.265, 21.772], [7.058, 3.014, 23.584], [7.055, 10.015, 23.581], [8.833, 9.981, 19.602], [4.841, 4.742, 19.481], [8.972, 1.526, 17.848], [2.131, 1.253, 21.76], [9.864, 6.512, 23.53], [8.762, 3.028, 19.929], [8.493, 3.018, 22.053], [3.248, 10.004, 22.059], [0.838, 9.91, 19.631], [7.791, 10.021, 17.76], [6.427, 1.166, 17.763], [9.907, 4.765, 21.568], [2.136, 8.252, 21.767], [7.38, 4.77, 21.773], [2.132, 4.753, 21.762], [6.02, 2.919, 19.719], [9.866, 3.013, 23.524], [5.911, 8.261, 23.166], [3.248, 3.005, 22.054], [1.955, 5.864, 14.556], [9.54, 9.912, 16.529], [6.272, 8.17, 13.947], [5.816, 6.461, 11.757], [9.162, 4.422, 15.771], [0.009, 1.151, 16.077], [5.07, 4.642, 13.405], [7.436, 3.145, 16.178], [4.356, 1.239, 15.172], [8.984, 7.83, 17.777], [3.283, 4.724, 18.1], [5.052, 7.051, 15.372], [8.83, 4.766, 17.846], [10.266, 7.979, 16.001], [8.577, 3.007, 13.102], [6.251, 1.667, 15.471], [2.265, 2.738, 16.148], [1.227, 8.001, 14.446], [7.819, 6.674, 13.241], [3.215, 6.476, 16.145]]}, "run_times": ["melt and quench of 2 cells with the learned potential PET-MAD, 64 runs (164 atoms): 2,241 to 4,167 s each on 4 vCPUs (AMD EPYC, Intel Xeon).", "r²SCAN relaxation, 127 runs (164 atoms): 98 to 1,196 s each on 16 vCPUs (AMD EPYC, Intel Xeon).", "HSE06 single point, 4 runs (164 atoms): 420 to 508 s each on 16 vCPUs (AMD EPYC)."]}